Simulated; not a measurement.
{"formula": "Na2BaSr2Sn2", "space_group": "R-3m", "property": "Mössbauer parameters", "of": {"nucleus": "119Sn"}, "method": {"name": "r²SCAN", "program": "dft", "known_error": "In our tests its isomer shifts missed 27 measured ones by 0.12 mm/s on average, and its splittings were typically a quarter off, and too large for tin(II)."}, "notes": ["The parameters are for atoms at rest. Velocities are for the γ ray of 23.87 keV. The splitting has the sign of eQVzz, for the excited level's tabulated quadrupole moment Q of −132 mb (Stone, IAEA, INDC(NDS)-0833, 2021).", "The isomer shift is against CaSnO₃ or SnO₂, from the density at the nucleus by a straight line that is fitted to the measured shifts of 27 sites. How well it ranks similar crystals hasn't been tested.", "Spin–orbit coupling is left out, which can move the gradients at and beside Sn. In our tests it moved some heavy elements' by next to nothing, and Bi's in Bi₂Se₃ by over half.", "The remaining notes are on the crystal's structure and ground state.", "With spin–orbit coupling a gap in r²SCAN is usually too narrow, so it needn't be nearer the real one than the gap without."], "structure": {"cell": {"a": 5.49, "c": 29.542}, "sites": [["Na", "6c", 0, 0, 0.401], ["Ba", "3a", 0, 0, 0], ["Sr", "6c", 0, 0, 0.1303], ["Sn", "6c", 0, 0, 0.2515]], "relaxed_in": "r²SCAN", "starting_structure": "a calculated one from the Alexandria database"}, "values": {"sites": {"Sn": {"isomer_shift_mm_per_s": 1.83, "quadrupole_splitting_mm_per_s": -0.21, "Vzz_1e21_V_per_m2": 2.54, "asymmetry": 0, "Vzz_axis": "along c (towards a neighbouring Sr)"}}}, "ground_state": {"method": "r²SCAN", "program": "dft", "energy_above_hull_meV_per_atom": 44, "magnetic_order": "none"}, "notes_on_the_results": {"notes": ["By Löwdin's projections, Sn's valence shell holds 1.42 s and 3.61 p electrons, of which the p orbital along the axis of Vzz holds 1.20 electrons, and the two across it 1.20 each on average. These counts move charge from anions to cations, so they compare only between sites with like neighbours, and to about 0.03 electron. In our tests an imbalance of under 0.2 electron followed the gradient poorly. In a few test crystals an s electron was worth about +3.6 mm/s of shift, and a p electron −0.4.", "The remaining notes are on the crystal's structure and ground state.", "At its size, the gap in r²SCAN is typically 20 to 40% too narrow, by our tests, and can be under half the real one."]}, "run_times": {"this_property": ["r²SCAN single point with electric field gradients (7 atoms, 196 k-points): 13 s on 4 vCPUs (Intel Xeon).", "r²SCAN single point (7 atoms, 196 k-points): 16 s on 4 vCPUs (Intel Xeon).", "Together these used 1.9 vCPU-minutes."]}}